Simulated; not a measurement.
{"formula": "NaCu4S4", "space_group": "P-3m1", "property": "relaxed structure and formation energy", "method": {"name": "r²SCAN", "program": "dft", "known_error": "On compounds other than oxides and halides in our tests, it missed measured formation enthalpies by 0.06 eV per atom and volumes by 1.6% on average. Its competing phases and elements may have used one too. Put on one zero, their energies agreed within 0.13 meV per atom in nine of ten, but about one magnetic run in fifty ended in another state."}, "notes": ["A learned potential took the relaxation's first steps, and DFT finished it. No distortion of lower symmetry was looked for, except any that an order of spins or orbitals brings, so the crystal may be unstable against one.", "The hull is built from a list of measured and predicted phases of these elements, in the same method. Most of those were relaxed by a learned potential and then loosely by DFT, which in a few left the potential's cell as it was.", "In our tests the cohesive energies of 22 transition metals missed by 0.4 eV per atom on average, and a compound carries its elements' errors in proportion.", "The states at the Fermi level are averaged over about 0.1 eV.", "A label such as Cu1 counts that element's sites, in the structure's order.", "The formation energy is relative to bcc Na, fcc Cu and orthorhombic S₈.", "Our list of phases has no other structure of this formula, so none was compared."], "structure": {"cell": {"a": 3.797, "c": 12.087}, "sites": [["Na", "1a", 0, 0, 0], ["Cu", "2d", "1/3", "2/3", 0.1863], ["Cu", "2d", "1/3", "2/3", 0.6471], ["S", "2c", 0, 0, 0.4128], ["S", "2d", "1/3", "2/3", 0.8405]], "relaxed_in": "r²SCAN", "before_relaxation": {"source": "a calculated one from the Materials Project", "space_group": "P-3m1", "cell": {"a": 3.793, "c": 12.047}, "sites": [["Na", "1a", 0, 0, 0], ["Cu", "2d", "1/3", "2/3", 0.1879], ["Cu", "2d", "1/3", "2/3", 0.6482], ["S", "2c", 0, 0, 0.4129], ["S", "2d", "1/3", "2/3", 0.8415]]}}, "values": {"formation_energy_eV_per_atom": -0.48, "energy_above_hull_meV_per_atom": 8, "cohesive_energy_eV_per_atom": 3.64, "band_gap_eV": 0.0, "states_at_fermi_level_per_eV_per_atom": 0.24, "unenhanced_sommerfeld_coefficient_mJ_per_K2_per_mol_of_atoms": 0.58, "density_g_per_cm3": 4.46, "volume_Å3_per_atom": 16.77, "magnetic_order": "none", "dimensions_of_bonding": 3, "is_polar": false, "nearest_neighbours_Å": {"S–S": 2.11, "Cu–S": 2.22, "Na–S": 2.92}, "neighbours": {"Na": "6 S at 2.92 Å [NaS₆ octahedron, angles 81 to 99°]", "Cu1": "3 S at 2.22 Å and 3 Cu at 2.98 Å", "Cu2": "4 S (3 at 2.31 and 1 at 2.34 Å) and 3 Cu at 2.98 Å [CuS₄ tetrahedron]", "S1": "1 S at 2.11 Å and 3 Cu at 2.31 Å", "S2": "4 Cu (3 at 2.22 and 1 at 2.34 Å) and 3 Na at 2.92 Å"}, "shortest_distances_of_other_pairs_Å": {"Na–Cu": 3.14, "Na–Na": 3.8}, "lowest_mixture_of_other_formulas": [{"formula": "NaCu2S2", "space_group": "P-3m1", "share_of_atoms": 0.556, "formation_energy_eV_per_atom": -0.643, "structure_is_from": "Alexandria"}, {"formula": "CuS", "space_group": "R-3m", "share_of_atoms": 0.444, "formation_energy_eV_per_atom": -0.293, "structure_is_from": "our own calculations"}], "energy_above_that_mixture_meV_per_atom": 8}, "notes_on_the_results": {"notes": ["The CuS in the mixture lies 8 meV per atom below a measured form, which is in space group P6_3/mmc (COD 9009723).", "The relaxed crystal is itself among the listed phases, one from the Materials Project, and the Materials Project or the COD lists a sample in its space group.", "No lower state came from starting with parallel spins."]}, "run_times": {"relaxation_and_ground_state": ["r²SCAN single point, 5 runs (9 atoms): from 6 s (225 k-points, light settings) to 22 s (676 k-points) on 4 vCPUs (AMD EPYC), summing to 65 s.", "r²SCAN relaxation (9 atoms, 300 k-points, 4 steps): 6 s on 16 vCPUs (AMD EPYC).", "r²SCAN single point with band energies (9 atoms, 432 k-points, bands at 206 k-points): 9 s on 16 vCPUs (AMD EPYC).", "Together these used 8.3 vCPU-minutes."]}}